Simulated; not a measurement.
{"formula": "Cs3RbZn2Sn2", "space_group": "Pm", "property": "band gap", "method": {"name": "HSE06, without phonons or spin–orbit coupling, but for the values that name the coupling", "program": "dft", "known_error": "In our tests on 27 semiconductors to which it gave under 1 eV, HSE06 missed the measured gap by 0.2 eV on average."}, "notes": ["The change that spin–orbit coupling makes to the gap is from HSE06 made self-consistent with it."], "caution": "The crystal's structure or ground state is in some doubt; see the notes after the results.", "values": {"band_gap_eV": 0.93, "gap_type": "direct", "valence_top_at": "Γ", "conduction_bottom_at": "Γ", "least_direct_gap_eV": 0.93, "band_gap_with_spin_orbit_eV": 0.94, "least_direct_gap_with_spin_orbit_eV": 0.94}, "structure": {"cell": {"a": 6.953, "b": 6.975, "c": 7.579, "beta": 110.71}, "sites": [["Cs", "1a", 0, 0, 0], ["Cs", "1a", 0.3461, 0, 0.6827], ["Cs", "1b", 0.0625, 0.5, 0.3336], ["Rb", "1b", 0.7264, 0.5, 0.6553], ["Zn", "2c", 0.5301, 0.2493, 0.172], ["Sn", "1a", 0.7456, 0, 0.4109], ["Sn", "1b", 0.3289, 0.5, 0.925]], "relaxed_in": "r²SCAN", "starting_structure": "a calculated one from the Open Quantum Materials Database"}, "ground_state": {"method": "r²SCAN", "program": "dft", "energy_above_hull_meV_per_atom": 1, "band_gap_eV": 0.76, "band_gap_with_spin_orbit_eV": 0.77, "magnetic_order": "none"}, "notes_on_the_results": {"notes": ["The remaining notes are on the crystal's structure and ground state.", "The crystal's relaxation moved far from the starting structure."]}, "run_times": {"this_property": ["HSE06 single point with band energies (8 atoms, 40 k-points, bands at 4 k-points): 24 s on 16 vCPUs (AMD EPYC).", "HSE06 single point (8 atoms, 12 k-points): 8 s on 16 vCPUs (Intel Xeon).", "HSE06+SOC single point (8 atoms, 12 k-points): 29 s on 16 vCPUs (AMD EPYC).", "Together these used 16 vCPU-minutes."]}}